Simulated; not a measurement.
{"material": "Fm-3m ZrC(100) on Pm-3m MgAu(100)", "family": "joints between two conductors", "design": {"substrate": "MgAu", "film": "ZrC", "fit": 1}, "method": "One abrupt interface between two stoichiometric slabs in vacuum, at 0 K, with the film strained to the substrate. Indices are on the axes of each space group's standard setting. Each crystal was relaxed beforehand in r²SCAN+rVV10 in VASP. The learned potential PET-MAD ranked its faces and endings, and with D3 chose the arrangement, and but for magnetic metals and some other magnets set the film's thinning and inner displacements and each slab's far face, which DFT holds as they are. r²SCAN+rVV10 in our DFT code (PAW, 480 eV, dipole correction) relaxed up to 6 Å on each side of the interface, and the same atoms of each slab alone, for up to three pairs of endings. The values are those of the pair with the highest work of separation less the cost of its two cuts, which is the potential's less what the bare slabs gain in DFT.", "check_against_measurements": {"summary": "The works were compared with published values for 30 pairs. The 6 pairs of solid elements, whose values rest on estimated surface energies, were 0.27 J/m² off (root mean square), but the 24 of a metal on a carbide, nitride or boride, mostly measured as liquid drops and then raised by 28% (the median by which the solid metals' calculated surface energies exceed their liquids' measured surface tensions), were 1.3 J/m² too high on average, and their differences hardly beat predicting none (1.15 against 1.26 J/m²). The work functions of 41 faces, nearly all of elements, were 0.31 eV off, and 0.11 eV too low on average. Works between other compounds, and the distance, are unchecked. About a fifth of the library was added after this comparison: most of its magnets, ordered alloys and semimetals, every crystal of over 24 atoms, and those with Pr, Nd or a noble gas.", "properties": {"work of separation": {"bar": "missed, with an error in a change of 1.18 J/m², against a bar of 0.45 and 1.44 for predicting no change", "least_change_taken_as_resolved": "1.45 J/m²"}, "contact potential": {"bar": "missed, with an error in a change of 0.41 eV, against a bar of 0.30 and 0.82 for predicting no change", "least_change_taken_as_resolved": "0.45 eV"}}}, "warnings": ["Nothing tests how far the two crystals would react in time, or whether this interface could be grown. Other faces, endings or oxygen contents can give very different values."], "substrate": {"formula": "MgAu", "space_group": "Pm-3m", "lattice_lengths_A": [3.253, 3.253, 3.253], "face": "(100)", "cells_in_the_ending": 1, "outer_planes_before_relaxing": "Au, Mg at 1.6 Å", "on_the_relaxed_bare_face": "each element's outermost atom lies at a depth of 0.0 Å for Au and 1.5 Å for Mg", "bare_work_function_eV": 4.85}, "film": {"formula": "ZrC", "space_group": "Fm-3m", "lattice_lengths_A": [4.705, 4.705, 4.705], "face": "(100)", "cells_in_the_ending": 1, "outer_planes_before_relaxing": "ZrC, ZrC at 2.4 Å", "on_the_relaxed_bare_face": "each element's outermost atom lies at a depth of 0.0 Å for C and 0.0 Å for Zr", "note": "The lattice lengths are the unstrained crystal's, and the bare levels the strained film's.", "bare_work_function_eV": 3.94}, "fit": "1 cell of ZrC(100) on 1 of MgAu(100), with [01-1] along [010], in 10.6 Å² and 18 atoms; the film is strained by −2.2% and −2.2% in the plane and +1.0% along its normal", "values": {"work_of_separation_J_per_m2": 2.64, "shortest_distance_across_A": 2.19, "contact_potential_eV": -0.91}, "standard_errors": {"contact_potential_eV": 0.67, "shortest_distance_across_A": 0.01}, "definitions": {"work_of_separation_J_per_m2": "The energy to part the interface into two relaxed slabs, with the film still strained.", "shortest_distance_across_A": "The shortest distance between an atom of the substrate and one of the film.", "contact_potential_eV": "The film's work function less the substrate's, on the bare faces that join.", "standard_errors": "Rough allowances for tied endings, a field in a slab, charge in r²SCAN's bands or a semimetal's gap on the k-mesh. They aren't statistical, and leave out the method's own error."}, "search": ["the learned potential PET-MAD, with D3's dispersion, relaxed 32 placings of 2 pairs of endings, and has a work of separation of 2.66 J/m² for this one", "MgAu ends, before relaxing and in one cell of its face, in Au, Mg at 1.6 Å", "ZrC ends, before relaxing and in one cell of its face, in ZrC, ZrC at 2.4 Å"], "other_endings": ["in the same DFT with MgAu ending in Mg, Au at 1.6 Å, which ranks 0.02 J/m² behind: contact potential +0.42 eV and work of separation 2.64 J/m², with a bare work function of 3.52 eV for MgAu and C–Mg nearest across (its joined cell's furthest atom, of Mg, moved 0.19 Å)", "another pair of endings ties with the first, in this ranking or in the potential's alone, so its values could have come first"], "bonding": "shortest distance across 2.19 Å (C–Au, the film's atom first); contacts within 1.17 times their covalent radii and 0.7 Å of both atoms' shortest: C–Au 9.4 per nm² at 2.19 Å, Zr–Mg 9.4 per nm² at 3.68 Å", "structure": {"cell_A": [[3.253, 0.0, 0.0], [0.0, 3.253, 0.0], [0.0, 0.0, 35.84]], "symbols": "Mg Au Mg Au Mg Au Mg Au Zr C Zr C Zr C Zr C Zr C", "substrate_atoms": 8, "positions_from_the_learned_potential_A": [[3.25, 0.0, 6.56], [1.63, 1.63, 8.04], [3.25, 0.0, 9.73], [1.63, 1.63, 11.34], [0.0, 3.25, 12.97], [1.63, 1.62, 14.61], [3.25, 3.25, 16.18], [1.63, 1.62, 17.68], [0.0, 0.0, 29.19], [1.63, 1.63, 29.28], [1.63, 1.63, 26.87], [3.25, 3.25, 26.92], [0.0, 0.0, 24.53], [1.63, 1.63, 24.53], [1.63, 1.63, 22.19], [0.0, 0.0, 22.14], [0.0, 0.0, 19.88], [1.63, 1.63, 19.87]], "relaxed_positions_A": [[3.25, 0.0, 6.56], [1.63, 1.63, 8.04], [3.25, 0.0, 9.73], [1.63, 1.63, 11.34], [0.0, 3.25, 12.96], [1.63, 1.63, 14.6], [3.25, 3.25, 16.17], [1.63, 1.63, 17.67], [-0.0, -0.0, 29.2], [1.63, 1.62, 29.28], [1.63, 1.63, 26.88], [3.25, 3.25, 26.92], [0.0, -0.0, 24.54], [1.63, 1.63, 24.54], [1.63, 1.63, 22.19], [0.0, -0.0, 22.14], [0.0, -0.0, 19.85], [1.63, 1.63, 19.85]], "largest_force_eV_per_A": 0.025}, "run_times": ["structure search with the learned potential PET-MAD and D3 (18 atoms): 64 s on 16 vCPUs (AMD EPYC).", "r²SCAN+rVV10 relaxation of a slab in our DFT code, 5 runs (8 to 18 atoms): 16 to 39 s each on 16 vCPUs (AMD EPYC).", "r²SCAN+rVV10 single point of a slab in our DFT code, 5 runs (8 to 18 atoms): 9 to 24 s each on 16 vCPUs (AMD EPYC, Intel Xeon)."]}